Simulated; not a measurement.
{"formula": "Ba2MnHfSe5", "space_group": "Cmc2_1", "property": "relaxed structure and formation energy", "method": {"name": "r²SCAN+rVV10", "program": "dft"}, "notes": ["A learned potential took the relaxation's first steps, and DFT finished it. No distortion of lower symmetry was looked for, except any that an order of spins or orbitals brings, so the crystal may be unstable against one.", "The values with spin–orbit coupling rest on a further run, with no atom moved and the spins started along c. All the others leave it out.", "The hull is built from a list of measured and predicted phases of these elements, in the same method. Most of those were relaxed by a learned potential and then loosely by DFT, which in a few left the potential's cell as it was.", "In our tests the cohesive energies of 22 transition metals missed by 0.4 eV per atom on average, and a compound carries its elements' errors in proportion.", "A label such as Ba1 counts that element's sites, in the structure's order.", "Our list of phases has no other structure of this formula, so none was compared.", "Its gap is called direct or indirect in the zone of the magnetic cell, which is twice as large as the crystal's primitive cell and folds its bands.", "Without a U, the gap in r²SCAN+rVV10 of a compound with moments on an open d shell can be several times too narrow.", "r²SCAN+rVV10 can choose the wrong magnetic order, or give one to a crystal that really has none."], "structure": {"cell": {"a": 4.145, "b": 18.507, "c": 13.122}, "sites": [["Ba", "4a", 0, 0.1116, 0], ["Ba", "4a", 0, 0.1272, 0.3743], ["Mn", "4a", 0, 0.4386, 0.2429], ["Hf", "4a", 0, 0.2077, 0.6676], ["Se", "4a", 0, 0.0624, 0.6364], ["Se", "4a", 0, 0.2866, 0.0337], ["Se", "4a", 0, 0.3052, 0.3081], ["Se", "4a", 0, 0.3475, 0.6835], ["Se", "4a", 0, 0.5006, 0.4074]], "relaxed_in": "r²SCAN+rVV10", "before_relaxation": {"source": "a calculated one from the Alexandria database", "space_group": "Cmc2_1", "cell": {"a": 4.191, "b": 18.905, "c": 13.221}, "sites": [["Ba", "4a", 0, 0.1142, 0], ["Ba", "4a", 0, 0.1246, 0.374], ["Mn", "4a", 0, 0.4316, 0.2451], ["Hf", "4a", 0, 0.2071, 0.6671], ["Se", "4a", 0, 0.0649, 0.6385], ["Se", "4a", 0, 0.2876, 0.0341], ["Se", "4a", 0, 0.3028, 0.3086], ["Se", "4a", 0, 0.3454, 0.6833], ["Se", "4a", 0, 0.4975, 0.4046]]}}, "values": {"formation_energy_eV_per_atom": -1.796, "energy_above_hull_meV_per_atom": 34, "cohesive_energy_eV_per_atom": 4.92, "band_gap_eV": 0.91, "gap_is_direct": false, "least_direct_gap_eV": 1.02, "density_g_per_cm3": 5.96, "volume_Å3_per_atom": 27.96, "magnetic_order": "antiferromagnetic", "kind_of_order_is_decided_in_this_method": true, "net_moment_μB_per_formula_unit": 0.0, "formation_energy_with_spin_orbit_eV_per_atom": -1.794, "band_gap_with_spin_orbit_eV": 0.85, "dimensions_of_bonding": 3, "is_polar": true, "nearest_neighbours_Å": {"Mn–Se": 2.44, "Hf–Se": 2.6, "Ba–Se": 3.16}, "neighbours": {"Ba1": "8 Se at 3.18 to 3.68 Å", "Ba2": "8 Se at 3.16 to 3.64 Å", "Mn": "4 Se (1 at 2.44, 2 at 2.50 and 1 at 2.61 Å) [MnSe₄, with angles of 99, 100, 112 and 120°]", "Hf": "6 Se (1 at 2.60, 3 at 2.72 and 2 at 2.78 Å) [HfSe₆ octahedron, angles 82 to 99°]", "Se1": "2 Mn at 2.50 Å, 1 Hf at 2.72 Å and 2 Ba at 3.64 and 3.68 Å", "Se2": "2 Hf at 2.72 Å (99° apart) and 3 Ba (1 at 3.27 and 2 at 3.35 Å)", "Se3": "1 Mn at 2.61 Å, 2 Hf at 2.78 Å and 3 Ba (1 at 3.41 and 2 at 3.61 Å)", "Se4": "1 Hf at 2.60 Å and 4 Ba (2 at 3.27 and 2 at 3.28 Å)", "Se5": "1 Mn at 2.44 Å and 4 Ba (2 at 3.16 and 2 at 3.18 Å)"}, "shortest_distances_of_other_pairs_Å": {"Mn–Hf": 3.55}, "lowest_mixture_of_other_formulas": [{"formula": "BaHfSe3", "space_group": "Pnma", "share_of_atoms": 0.556, "formation_energy_eV_per_atom": -1.942, "structure_is_from": "our own calculations"}, {"formula": "Ba2MnSe3", "space_group": "Pnma", "share_of_atoms": 0.333, "formation_energy_eV_per_atom": -1.942, "structure_is_from": "the Materials Project"}, {"formula": "MnSe", "space_group": "P6_3/mmc", "share_of_atoms": 0.111, "formation_energy_eV_per_atom": -0.93, "structure_is_from": "the Materials Project"}], "energy_above_that_mixture_meV_per_atom": 34}, "notes_on_the_results": {"notes": ["Through its 8 Se, Ba1 shares faces with 3 Ba, edges with 3 Ba, 2 Mn and 3 Hf, and corners with 4 Ba, 2 Mn and 3 Hf. Through its 8 Se, Ba2 shares faces with 3 Ba and 1 Hf, edges with 3 Ba and 2 Hf, and corners with 4 Ba, 5 Mn and 2 Hf. Through its 4 Se, Mn shares edges with 2 Ba and 2 Hf, and corners with 7 Ba and 2 Mn (Mn–Se–Mn 112°). Through its 6 Se, Hf shares a face with 1 Ba, edges with 5 Ba, 2 Mn and 2 Hf, and corners with 5 Ba.", "The formation energy is relative to bcc Ba, antiferromagnetic δ-Mn (lower in r²SCAN+rVV10 than its usual form), hcp Hf and trigonal Se."], "on_the_method": {"known_error": "On compounds with a large volume per atom in our tests, it missed measured formation enthalpies by 0.06 eV per atom and volumes by 1.7% on average. Its competing phases and elements may have used any of our builds. Put on one zero, their energies agreed within 0.13 meV per atom in nine of ten, but about one magnetic run in fifty ended in another state."}}, "run_times": {"relaxation_and_ground_state": ["The learned potential PET-OMat, first guess at the structure, which DFT may not use (18 atoms): 9 s on 4 vCPUs (AMD EPYC).", "r²SCAN+rVV10 single point (18 atoms, 20 k-points, spin-polarised): 48 s on 4 vCPUs (AMD EPYC).", "r²SCAN+rVV10 single point, 13 runs (spin-polarised): from 18 s (18 atoms, 81 k-points, light settings) to 83 s (36 atoms, 40 k-points, light settings) on 16 vCPUs (AMD EPYC), summing to 11 min.", "r²SCAN+rVV10 relaxation, 2 runs (spin-polarised): 77 s (18 atoms, 81 k-points, 8 steps) and 1.8 min (36 atoms, 24 k-points, 5 steps) on 16 vCPUs (AMD EPYC).", "r²SCAN+rVV10 single point with band energies, 3 runs (36 atoms, spin-polarised): from 34 s (12 k-points, bands at 12 k-points) to 4.5 min (40 k-points, bands at 78 k-points) on 16 vCPUs (AMD EPYC), summing to 7.1 min.", "r²SCAN+rVV10+SOC single point with band energies (36 atoms, 12 k-points, bands at 12 k-points): 2.5 min on 16 vCPUs (AMD EPYC).", "Together these used 6.3 vCPU-hours."]}}